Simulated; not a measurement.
{"formula": "CsSmCdTe3", "space_group": "Cmcm", "property": "electronic permittivity and Born charges", "method": {"name": "HSE06 perturbation theory, with the ions held, on the structure from r²SCAN+rVV10", "program": "our DFT code", "known_error": "In our tests of HSE06 on 19 crystals without moments, the electronic permittivity was typically 2% from the measured one, and at worst 35% too low, but no tested crystal had 4f in the core."}, "notes": ["The structure's stability wasn't tested in HSE06.", "The values leave out spin–orbit coupling.", "The remaining notes are on the crystal's structure and ground state.", "Sm is calculated as trivalent, with its 4f electrons held in the core, so their moment and levels are left out. Its PAW file is pslibrary's, regenerated with an added f projector that was set by agreement with VASP.", "Sm's empty 4f level may really lie below the conduction band, and narrow the gap.", "The gap in r²SCAN+rVV10 is typically 20 to 30% too narrow, by our tests.", "With spin–orbit coupling a gap in r²SCAN+rVV10 is usually too narrow, so it needn't be nearer the real one than the gap without.", "The ground state's values with spin–orbit coupling are our DFT code's without it, plus the changes that VASP finds in r²SCAN, since our DFT code can't add it with our PAW files that hold 4f electrons in the core."], "caution": "Some of these results are doubtful; see the notes after them.", "values": {"electronic_permittivity": null, "refractive_index": null, "principal_refractive_indices": null, "birefringence": null, "reflectance_below_the_gap": null, "electronic_polarisability_Å3_per_formula_unit": null, "electronic_permittivity_tensor": null, "born_charges_e": null}, "structure": {"cell": {"a": 4.546, "b": 16.725, "c": 11.901}, "sites": [["Cs", "4c", 0, 0.2521, 0.25], ["Sm", "4a", 0, 0, 0], ["Cd", "4c", 0, 0.5403, 0.25], ["Te", "4c", 0, 0.9352, 0.25], ["Te", "8f", 0, 0.3734, 0.5489]], "relaxed_in": "r²SCAN+rVV10", "starting_structure": "a measured one from the Crystallography Open Database"}, "ground_state": {"method": "r²SCAN+rVV10", "program": "our DFT code", "energy_above_hull_meV_per_atom": 0, "magnetic_order_without_4f_moments": "none"}, "notes_on_the_results": {"notes": ["The numbers that follow are only as calculated, and are too unsure to count as results. The response to a field didn't converge with the k-points of our usual mesh, and a run on a finer one gave no result.", "Electronic permittivity ε∞, with the ions held: 6.18 along a, 4.65 along b and 6.33 along c, with a mean of 5.72. Well below the gap and above the vibrations, the mean gives a refractive index of 2.391, and the birefringence is 0.358.", "Born charges in e, as means over directions: Cs +1.45 (principal values +1.14, +1.33 and +1.90), Sm +3.65 (principal values +1.76, +4.55 and +4.65), Cd +1.57 (principal values +0.84, +1.91 and +1.95), Te1 −2.27 (principal values −3.32, −2.26 and −1.24), Te2 −2.20 (principal values −2.72, −2.26 and −1.62).", "The remaining notes are on the crystal's structure and ground state.", "The ground state's band edges weren't searched for again with spin–orbit coupling, so its gap with that may be too wide."]}, "run_times": {"this_property": ["Our DFT code, HSE06 single point (12 atoms, 12 k-points): 80 s on 16 vCPUs (AMD EPYC).", "Our DFT code, HSE06 DFPT permittivity and Born charges with their ground state (12 atoms, 12 k-points): 14 min on 32 vCPUs (AMD EPYC).", "Our DFT code, r²SCAN DFPT permittivity and Born charges with their ground state (12 atoms, 12 k-points): 6.7 min on 4 vCPUs (AMD EPYC).", "Our DFT code, r²SCAN DFPT permittivity and Born charges with their ground state (12 atoms, 48 k-points, 256-point k-mesh for the field's response in a reduced basis): 5.4 min on 16 vCPUs (AMD EPYC).", "Our DFT code, HSE06 DFPT permittivity and Born charges with their ground state, unfinished (12 atoms, 48 k-points): 10 h on 32 vCPUs (AMD EPYC).", "Together these used 330 vCPU-hours."]}}